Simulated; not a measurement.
{"formula": "NbV2Ga3", "space_group": "Cmmm", "property": "magnetic ground state among collinear orders", "method": {"name": "r²SCAN", "program": "dft", "known_error": "On metals of V to Ni other than oxides and halides in our tests, it told rightly whether a magnet has a net moment or is an antiferromagnet in 82 of 96, made strong magnets' net moments 14% too large on average, and gave moments to 13 of 22 that have no magnetic order. Its competing phases and elements may have used any of our builds. Put on one zero, their energies agreed within 0.13 meV per atom in nine of ten, but about one magnetic run in fifty ended in another state."}, "notes": ["The moments are spins alone, and a site's is that within a sphere whose radius is about 0.4 of its atom's shortest bond.", "Plain r²SCAN's moments in the antiferromagnetic metals that we tested were about right where the measured ones are large, but 1 to 2 μB too high where those are about 2 μB or less. Plain r²SCAN also gives moments, small or large, to many metals that have no magnetic order."], "caution": "Some of these results are doubtful; see the notes after them.", "values": {"magnetic_order": "antiferromagnetic", "kind_of_order_is_decided_in_this_method": true, "net_moment_μB_per_formula_unit": 0.0, "site_moments_μB": {"Nb": [0.45, -0.45], "V": [1.33, -1.33]}, "list_of_orders": [{"order": "the ground state's order (spins opposed in all of the V–V pairs at 2.60 Å and all at 3.98 Å)", "energy_meV_per_magnetic_atom": -57}, {"order": "spins opposed in all of the V–V pairs at 2.60 Å and none at 3.98 Å (0.7 μB on V)", "energy_meV_per_magnetic_atom": -6.7}, {"order": "no moments", "energy_meV_per_magnetic_atom": 0}]}, "structure": {"cell": {"a": 3.901, "b": 11.525, "c": 3.983}, "sites": [["Nb", "2a", 0, 0, 0], ["V", "4i", 0, 0.3243, 0], ["Ga", "2c", 0.5, 0, 0.5], ["Ga", "4j", 0, 0.1691, 0.5]], "relaxed_in": "r²SCAN", "starting_structure": "a calculated one from the Alexandria database"}, "ground_state": {"method": "r²SCAN", "program": "dft", "energy_above_hull_meV_per_atom": 56}, "notes_on_the_results": {"notes": ["By their coarse meshes of k-points, the list's energies can be several meV off.", "Spins are opposed in all of the V–V pairs at 2.60 Å. Only some starts reach its moments, and DFT often gives such a metal moments that the real one lacks, so this one's may not be real.", "This is the lowest state found from 22 collinear starts. The list's distances and energies, per V, are from rougher runs with fewer k-points, on one structure close to the final one. With the two compared states relaxed and with the full k-points, this state lies 34 meV per V below the state without moments."]}}